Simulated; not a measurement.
{"formula": "InSiSe3", "space_group": "P-31m", "property": "one free layer's structure and bands, and the energy to peel it off the crystal", "method": {"name": "r²SCAN+rVV10, with HSE06 for the gap that is marked so", "program": "dft", "known_error": "In our tests its exfoliation energies lay within the wide scatter of measurements for three crystals and 35% under the one measurement for a fourth, the gaps of 11 monolayers were on average a fifth narrower than tunnelling spectra give on a substrate (which itself narrows them), and the ionisation energies of three dichalcogenides were within 0.15 eV of the usual values on a substrate, so that with the narrow gaps their affinities came out 0.4 to 0.6 eV too large, while wide-gap BN's ionisation energy was 1.5 eV too small. Those tests were all without HSE06."}, "notes": ["The layer's values leave out spin–orbit coupling.", "The shortest contact between the crystal's layers is Se–Se.", "The layer was relaxed with about 14 Å of vacuum between its images, keeping its symmetry, and wasn't tested for distortions or unstable vibrations. Its cell is converged to about 0.3% by its stress, with any steps made between relaxations in fixed cells.", "The space group and the ground state are the bulk crystal's, as are the sizes of the errors in the later notes, though their warnings about the method hold for the layer too.", "The remaining notes are on the crystal's structure and ground state.", "The gap in r²SCAN+rVV10 is typically 20 to 30% too narrow, by our tests."], "caution": "Some of these results are doubtful; see the notes after them.", "values": {"exfoliation_energy_meV_per_Å2": 16.3, "exfoliation_energy_meV_per_atom": 60, "exfoliation_energy_from_a_better_stacking_meV_per_Å2": 16.5, "layer_band_gap_eV": 1.95, "layer_gap_is_direct": false, "layer_least_direct_gap_eV": 2.11, "layer_valence_top_at": "K", "layer_conduction_bottom_at": "Γ", "layer_band_gap_hse06_eV": 2.35, "layer_ionisation_energy_eV": 6.22, "layer_electron_affinity_eV": 4.27, "layer_magnetic_order": "none", "layer_thickness_between_outermost_nuclei_Å": 3.54, "layer_strain_when_freed_percent": 0.0, "layer_spacing_in_the_crystal_Å": 6.79, "shortest_contact_between_layers_Å": 3.89}, "structure": {"free_layer": {"layer_group_in_its_standard_setting": "p-31m", "cell": {"a": 6.519, "b": 6.519, "gamma": 120.0}, "columns": ["element", "x", "y", "height_Å"], "atoms": [["In", 0.3333, 0.6667, 0.0], ["In", 0.6667, 0.3333, 0.0], ["Si", 0.0, 0.0, -1.138], ["Si", 0.0, 0.0, 1.138], ["Se", 0.0, 0.3362, -1.768], ["Se", 0.3362, 0.0, -1.768], ["Se", 0.6638, 0.6638, -1.768], ["Se", 0.0, 0.6638, 1.768], ["Se", 0.3362, 0.3362, 1.768], ["Se", 0.6638, 0.0, 1.768]], "relaxed_in": "r²SCAN+rVV10"}, "bulk_crystal": {"cell": {"a": 6.519, "c": 6.788}, "sites": [["In", "2c", "1/3", "2/3", 0], ["Si", "2e", 0, 0, 0.1677], ["Se", "6k", 0.3361, 0, 0.2608]], "relaxed_in": "r²SCAN+rVV10", "starting_structure": "a calculated one, made by putting other elements into a structure from the Materials Project or the Crystallography Open Database and relaxing it with the learned potential PET-OMat"}}, "ground_state": {"method": "r²SCAN+rVV10", "program": "dft", "energy_above_hull_meV_per_atom": 0, "magnetic_order": "none"}, "notes_on_the_results": {"notes": ["By an estimate from runs of rigid layers, the crystal would gain 0.2 meV/Å² by sliding its layers to another stacking.", "Where the edges lie is less sure than the gap, since other valleys may come close.", "In HSE06, by the DFT code, at the same positions and without spin–orbit coupling, the layer's gap is 2.35 eV, indirect by 0.18 eV. The crystal's gap in HSE06 is 1.64 eV."]}, "run_times": {"this_property": ["r²SCAN+rVV10 single point, 7 runs (10 atoms): from 6 s to 23 s (both of those: 4×4×4 k-mesh) on 4 vCPUs, summing to 1.8 min.", "r²SCAN+rVV10 relaxation in a fixed cell, 2 runs (10 atoms, 16 k-points, cell with vacuum): 27 s (3 steps) and 71 s (4 steps) on 4 vCPUs (AMD EPYC).", "r²SCAN+rVV10 single point with band energies, 2 runs (10 atoms, 16 k-points, cell with vacuum): 13 s (bands at 10 k-points) and 26 s (bands at 18 k-points) on 4 vCPUs.", "r²SCAN+rVV10 single point with band energies, 4 runs (10 atoms, 16 k-points, cell with vacuum): from 6 s to 16 s (both of those: bands at 30 k-points) on 16 vCPUs (AMD EPYC), summing to 36 s.", "HSE06 single point with band energies (10 atoms, 32 k-points, bands at 4 k-points, cell with vacuum): 72 s on 32 vCPUs (AMD EPYC).", "HSE06 single point with band energies (10 atoms, 4×4×4 k-mesh, bands at 3 k-points): 45 s on 16 vCPUs (AMD EPYC).", "Together these used 76 vCPU-minutes."]}}